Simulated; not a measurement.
{"formula": "HfZrSbP", "space_group": "P6_3mc", "property": "surface energy and work function", "of": {"face": "(0 0 0 1)", "terminations": ["half a plane of Sb, with Zr at 1.97 Å beneath it as cut", "half a plane of Sb, with Hf at 1.93 Å beneath it as cut"]}, "method": {"name": "r²SCAN on a slab", "program": "dft", "known_error": "In our r²SCAN tests, work functions were 0.2 eV too low on average and up to 0.7 (37 faces of 16 crystals), and five elements' mean surface energies within 21% of measurement; compounds' are untested."}, "notes": ["The surface stress is rough: in our test on one face of a metal, it went from 0.8 to 1.9 N/m with the mesh and the thickness.", "The cut leaves half of one plane on each side, and a face that ends in a whole plane can have very different values.", "The cut breaks 11.8 Hf–Sb (2.93 Å) and 11.8 Zr–Sb (2.96 Å) bonds per nm², for the two new faces together.", "The slab's two sides differ, so its energy and stress are their means, and any pair of numbers is in the order of the terminations.", "The slab is bare and stoichiometric. A learned potential (PET-OMat) chose its cut and starting positions, from which r²SCAN relaxed it, with its middle held. A reconstruction may have been missed, and no other thickness was tried.", "The values leave out spin–orbit coupling."], "structure": {"cell": {"a": 3.824, "c": 13.214}, "sites": [["Hf", "2b", "1/3", "2/3", 0], ["Zr", "2b", "1/3", "2/3", 0.2946], ["Sb", "2b", "1/3", "2/3", 0.6458], ["P", "2a", 0, 0, 0.3996]], "relaxed_in": "r²SCAN", "starting_structure": "a calculated one from the Open Quantum Materials Database", "slab": {"atoms": 16, "thickness_A": 13.2, "surface_cell": {"a": 3.82, "b": 6.62, "gamma": 90.0}}}, "values": {"mean_surface_energy_J_per_m2": 1.74, "work_function_eV": [5.21, 5.22], "mean_tensile_surface_stress_averaged_over_directions_N_per_m": 2.9, "outer_atoms_move_out_from_slab_middle_A": [{"Sb": 0.06}, {"Sb": 0.1}]}, "ground_state": {"method": "r²SCAN", "program": "dft", "energy_above_hull_meV_per_atom": 0, "magnetic_order": "none"}, "notes_on_the_results": {"notes": ["Another cut of this face gives 2.03 J/m², as the mean of its two sides."]}, "run_times": {"this_property": ["The learned potential PET-OMat, first guess at the structure, which DFT may not use (8 atoms): 9 s on 4 vCPUs (AMD EPYC).", "The learned potential PET-OMat, screening and relaxations of candidate slabs, 3 runs (at most 112 atoms): from 18 s (1 face) to 1.8 min (13 faces) on 16 vCPUs, summing to 3.4 min.", "r²SCAN relaxation in a fixed cell, 3 runs (cell with vacuum): from 55 s (16 atoms, 60 k-points, 6 steps) to 3.7 min (32 atoms, 30 k-points, 6 steps) on 16 vCPUs (Intel Xeon), summing to 6.1 min.", "r²SCAN relaxation in a fixed cell (8 atoms, 100 k-points, cell with vacuum, 5 steps): 33 s on 4 vCPUs (Intel Xeon).", "r²SCAN single point, 4 runs: from 35 s (16 atoms, 135 k-points, cell with vacuum) to 99 s (32 atoms, 75 k-points, cell with vacuum) on 16 vCPUs, summing to 4.2 min.", "r²SCAN single point, 4 runs (8 atoms): from 28 s (225 k-points, cell with vacuum) to 3.6 min (1,260 k-points) on 4 vCPUs (Intel Xeon), summing to 7.5 min.", "Together these used 4.2 vCPU-hours.", "These runs were for 4 cuts of its faces together."]}}